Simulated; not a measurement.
{"formula": "ScAs3S6", "space_group": "P2_1/m", "property": "refractive index and optical absorption", "method": {"name": "r²SCAN+rVV10 by independent particles, moved to HSE06's gap, without excitons, local fields, phonons or spin–orbit coupling", "program": "dft", "known_error": "In our tests on 54 crystals with direct gaps over 1.2 eV, it missed the refractive index measured below the gap by 3% on average, while Abbe numbers were about a quarter too high, and absorption near the edge was often only half the measured."}, "notes": ["Local fields would lower the index and the absorption most for light polarised perpendicular to its chains.", "The onsets share the error of HSE06's gap. In our tests on 150 semiconductors to which it gave 1 to 4 eV, HSE06 missed the measured gap by 0.3 eV on average, and was up to about 1 eV too narrow in ionic ones.", "Coordinates of k are in the reciprocal axes of the conventional cell."], "caution": "Some of these results are doubtful; see the notes after them.", "values": {"refractive_index_at_long_wavelengths": 3.14, "electronic_permittivity": 9.87, "refractive_index_at_589_nm": 3.77, "refractive_index_at_589_nm_by_polarisation": {"at 33° from a": 3.23, "along b": 4.0, "at 45° from c": 4.04}, "birefringence_at_long_wavelengths": 0.403, "birefringence_at_589_nm": 0.806, "abbe_number": null, "onset_of_direct_absorption_at_1_per_μm_eV": 1.86, "onset_above_band_gap_eV": 0.6, "onset_of_direct_absorption_at_10_per_μm_eV": 2.4, "direct_absorption_at_589_nm_per_μm": 5.2, "efficiency_of_an_ideal_solar_cell_0.5_μm_thick_by_direct_absorption_percent": 20.0}, "structure": {"cell": {"a": 10.921, "b": 3.531, "c": 11.407, "beta": 101.94}, "sites": [["Sc", "2e", 0.1827, 0.25, 0.0266], ["As", "2e", 0.3308, 0.25, 0.426], ["As", "2e", 0.6021, 0.25, 0.1546], ["As", "2e", 0.9607, 0.25, 0.72], ["S", "2e", 0.1191, 0.25, 0.4318], ["S", "2e", 0.2558, 0.25, 0.7905], ["S", "2e", 0.6226, 0.25, 0.4379], ["S", "2e", 0.6296, 0.25, 0.9642], ["S", "2e", 0.7835, 0.25, 0.7922], ["S", "2e", 0.9636, 0.25, 0.1042]], "relaxed_in": "r²SCAN+rVV10", "starting_structure": "a guess, made by putting other elements into a known structure and scaling its cell"}, "ground_state": {"method": "r²SCAN+rVV10", "program": "dft", "energy_above_hull_meV_per_atom": 63, "magnetic_order": "none"}, "notes_on_the_results": {"notes": ["Every transition is moved up by 0.50 eV, which makes the least direct gap 1.26 eV, as in HSE06. That is also its band gap, to within 0.02 eV.", "The transition across r²SCAN+rVV10's least direct gap, at a point near k = (0.16, 0, 0.17), is weak: its Kane energy 2|p|²/m is 0.04 eV, as a mean over polarisations. The first transition at that point whose mean Kane energy is 1 eV or more lies 0.95 eV higher.", "Direct absorption that is under 1 per μm, but can still matter in a thick piece, begins at the least direct gap of 1.26 eV.", "Some polarisation reaches 1 per μm at 1.77 eV, and at 1.91 eV all of them do, a spread of 0.15 eV. The first polarisation lies at 11° from a and the last perpendicular to the ab plane, 76° apart.", "Up to 8 eV, the mean ε₂, smoothed, has a peak of 15 at 4.5 eV.", "Light of 589 nm lies above the direct gap, so the index there is the real part of a complex one, which we haven't tested and which can change fast with the wavelength. The mean index rises by 0.2020 from 656 to 486 nm, for an Abbe number of 13.7, which doesn't count, since the crystal absorbs at or near those wavelengths.", "Sunlight (AM1.5G) offers 37.3 mA/cm² above the band gap of 1.26 eV, of which a film 500 nm thick on a mirror, with no reflection at its front, absorbs 23.0. With only the radiative loss of a perfect absorber with that gap, a film's efficiency would be 20.0%.", "The remaining notes are on the crystal's structure and ground state.", "At its size, the gap in r²SCAN+rVV10 is typically 20 to 40% too narrow, by our tests, and can be under half the real one."]}, "run_times": {"this_property": ["HSE06 single point with band energies (20 atoms, 32 k-points, bands at 3 k-points): 31 s on 32 vCPUs (AMD EPYC).", "r²SCAN+rVV10 single point with independent-particle optics, 2 runs (20 atoms, 72 k-points): 20 s (1 k-point for the optics, 39 empty bands) and 3.3 min (92 empty bands) on 16 vCPUs (AMD EPYC).", "Together these used 75 vCPU-minutes."]}}